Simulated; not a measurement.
{"formula": "CaCuP", "space_group": "P6_3/mmc", "property": "point defect", "of": {"defect": "O on P's site"}, "method": {"name": "r²SCAN supercell at one k-point, searched from several starting structures in PBEsol, corrected for its size, and set against HSE06's band edges", "program": "VASP 6.6.1, with our DFT code for the band edges and the permittivity, and pydefect 0.10.1 for the correction", "known_error": "Twenty donors' levels were 0.15 eV from measured ones on average, but the seven deeper than 0.1 eV were 0.4 off and the worst 1.4; formation energies were 0.5 eV off for Schottky and Frenkel pairs, nearly all in halides, and a like calculation of neutral oxygen vacancies was 0.8 eV off; those tests had no host whose gap r²SCAN closes."}, "notes": ["Charges from +1 to −1 were calculated, in a supercell of 48 atoms whose images lie 10.5 Å apart. There, at one mean-value k-point, away from Γ, VASP relaxed ten defect structures with PBEsol, and then, with r²SCAN, the best at each charge that the defect held. A relaxation stops, often at its first step in the second functional, once it is predicted to gain under 4 meV more in the first or 8 meV in the second, and that gain is counted. One that runs out of steps may have up to 50 meV left. The size correction (after Kumagai and Oba) uses a static permittivity of 16.1 to 19.3 by axis, from our DFT code's perturbation theory with r²SCAN. That functional gives this crystal next to no gap, so the permittivity is a rough one, from a coarse k-mesh that avoids the points of high symmetry, and with the response to a field in HSE06.", "O₂ is taken as no richer than at 1000 K and 1 bar, and all else is at 0 K."], "caution": "Some of these results are doubtful; see the notes after them.", "structure": {"cell": {"a": 4.01, "c": 7.895}, "sites": [["Ca", "2a", 0, 0, 0], ["Cu", "2c", "1/3", "2/3", 0.25], ["P", "2d", "1/3", "2/3", 0.75]], "relaxed_in": "r²SCAN", "starting_structure": "a calculated one from the Materials Project"}, "values": {"host_band_gap_eV": 0.41, "stable_charges": [0, -1], "transition_levels": [{"charges": "0/-1", "above_valence_band_eV": 0.26, "below_conduction_band_eV": 0.16}], "formation_energy_with_fermi_level_at_valence_band_top_eV": {"+1": 3.71, "0": 3.7, "-1": 3.96}, "formation_energy_with_fermi_level_in_mid_gap_eV": 3.7, "growth_for_these_energies": {"favours_the_defect": "most", "chemical_potentials_from_elements_at_0_K_eV": {"O": -4.05, "P": -0.6}, "in_equilibrium_with": ["elemental Cu", "solid CaO from the Materials Project"]}, "unpaired_electrons": {"0": 1, "-1": 0}}, "ground_state": {"method": "r²SCAN", "program": "our DFT code", "energy_above_hull_meV_per_atom": 0, "magnetic_order": "none"}, "notes_on_the_results": {"notes": ["Aligned by the mean electrostatic potential, HSE06's valence-band top lies 0.32 eV below r²SCAN's, and its conduction-band bottom 0.12 eV above r²SCAN's, whose bands overlap by 0.03 eV with the supercell's settings. Since its bands meet or nearly do, r²SCAN's edges needn't be the same states as HSE06's, so whatever rests on them is rough. Unless it is said below, a deep level stays put while those edges move, so its depth changes by that edge's shift.", "No positive state was found to be stable in the gap (though the crossing (+1/0) lies only 0.01 eV inside the valence band).", "At a charge of 0, with one unpaired electron and 52% of the atoms' spin on one O, three Ca and two Cu, it has 3 Ca at 2.20 Å and 1 Cu at 2.28 Å, where P had 3 Cu at 2.32 Å and 6 Ca at 3.04 Å (of which 3 Ca are now 4.25 to 4.30 Å away and 3 Cu are now 2.97 to 3.03 Å away), and lies 1.6 Å off the site. At a charge of −1, it has 1 Cu at 2.14 Å and 3 Ca at 2.17 to 2.20 Å, where P had 3 Cu at 2.32 Å and 6 Ca at 3.04 Å (of which 3 Ca are now 4.38 to 4.44 Å away and 3 Cu are now 2.93 to 3.09 Å away), and lies 1.7 Å off the site.", "At a charge of +1 it or the atoms near it can rearrange, but the best such structure that was found misses being stable by 0.01 eV where it comes nearest: it has 3 Ca at 2.26 to 2.29 Å and 2 Cu at 2.68 to 2.73 Å, where P had 3 Cu at 2.32 Å and 6 Ca at 3.04 Å (of which 3 Ca are now 3.85 to 3.91 Å away and 1 Cu is now 2.88 Å away), and lies 1.0 Å off the site.", "The following capture's numbers are only for information, and aren't settled, since its level may in truth be shallow. At a charge of −1 the defect can capture a hole from the valence-band top, which frees 0.26 eV. The atoms then move, by 2.1 amu^½ Å in mass-weighted distance, and give 0.24 eV to phonons, so the emission peaks at 0.02 eV. Of that relaxation, 0.09 eV is the correction for the cell's size, mostly for the ions' polarisation beyond it. The motion and its forces are only those within the cell. By the forces that set off that motion, the phonons' mean energy is 26 meV, and so the Huang–Rhys factor is 9.1. That makes the band 0.19 eV wide at half its height in the cold, and 0.27 eV at 300 K. The two states' parabolas cross 0.00 eV up, which is the classical barrier to capture without light. Any error in HSE06's gap passes into these energies.", "The depth of the level (0/−1) is nearly all the valence-band top's move to HSE06's and the size correction, so it may in truth be shallow. Only the nearest neighbours are listed, so longer bonds may be left out.", "The remaining notes are on the crystal's structure and ground state.", "The ground state's bands, in r²SCAN, touch or overlap only slightly, and that functional can close a real gap."]}, "run_times": {"this_property": ["Our DFT code, r²SCAN single point (6 atoms, 108 k-points): 5 s on 4 vCPUs (AMD EPYC).", "Our DFT code, HSE06 single point with band energies (6 atoms, 196 k-points, bands at 2 k-points): 32 s on 16 vCPUs (AMD EPYC).", "Our DFT code, r²SCAN single point with band energies (6 atoms, 196 k-points, bands at 4 k-points): 7 s on 4 vCPUs (AMD EPYC).", "Our DFT code, r²SCAN DFPT permittivity and Born charges with their ground state (6 atoms, 108 k-points): 2.4 min on 4 vCPUs (AMD EPYC).", "Our DFT code, HSE06 DFPT permittivity and Born charges with their ground state (6 atoms, 108 k-points): 12 min on 16 vCPUs (AMD EPYC).", "Our DFT code, r²SCAN DFPT Γ-point phonons with their ground state (6 atoms, 108 k-points): 7.9 min on 4 vCPUs (AMD EPYC).", "pydefect, finite-size charge corrections, 10 runs: 2 to 3 s each on 4 vCPUs, summing to 21 s.", "Its runs, timed or not, include those on the perfect crystal, and any on an element, but not those behind its hull of competing phases."]}}